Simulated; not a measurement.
{"formula": "Ti4Pd3Zn2", "space_group": "P-3m1", "property": "electric field gradients and quadrupole couplings", "method": {"name": "r²SCAN", "program": "our DFT code", "known_error": "In our tests on 74 crystals, none a known magnet or with a U, 83 quadrupole couplings lay typically 10% from the measured ones, but small ones can be far off, and in four salts with nearly degenerate d orbitals Fe's Mössbauer splittings were mostly 1.6 to 3 times too large."}, "notes": ["The gradients are for atoms at rest. Vzz is the tensor's principal value of largest size. A coupling is the size of eQVzz/h, for the isotope's tabulated quadrupole moment Q (Stone, IAEA, INDC(NDS)-0833, 2021). A site's number counts its element's sites in the structure's order.", "The gradients are those of the magnetic state, whose order, uneven filling of the orbitals or slight distortion can give a site a gradient or an asymmetry that the structure's symmetry forbids. Where it makes a site's atoms differ, the largest is given. An NQR line leaves out the hyperfine field of that order, which would split it.", "The remaining notes are on the crystal's structure and ground state.", "r²SCAN can give a metal moments that are too large, or that the real one lacks, and can choose the wrong order."], "caution": "Some of these results are doubtful; see the notes after them.", "structure": {"cell": {"a": 4.483, "c": 7.994}, "sites": [["Ti", "2c", 0, 0, 0.3332], ["Ti", "2d", "1/3", "2/3", 0.0964], ["Pd", "1a", 0, 0, 0], ["Pd", "2d", "1/3", "2/3", 0.4179], ["Zn", "2d", "1/3", "2/3", 0.7493]], "relaxed_in": "r²SCAN", "starting_structure": "a calculated one from the Alexandria database"}, "values": {"sites": {"Ti1": {"Vzz_1e21_V_per_m2": 1.7, "asymmetry": 0.0, "isotope": "49Ti", "quadrupole_coupling_size_MHz": 10.2, "highest_NQR_line_MHz": 2.18}, "Ti2": {"Vzz_1e21_V_per_m2": -0.11, "asymmetry": 0.0, "isotope": "49Ti", "quadrupole_coupling_size_MHz": 0.666, "highest_NQR_line_MHz": 0.143}, "Pd1": {"Vzz_1e21_V_per_m2": 0.56, "asymmetry": 0.0, "isotope": "105Pd", "quadrupole_coupling_size_MHz": 8.9, "highest_NQR_line_MHz": 2.67}, "Pd2": {"Vzz_1e21_V_per_m2": 1.1, "asymmetry": 0.0, "isotope": "105Pd", "quadrupole_coupling_size_MHz": 17.6, "highest_NQR_line_MHz": 5.27}, "Zn": {"Vzz_1e21_V_per_m2": -0.01}}}, "ground_state": {"method": "r²SCAN", "program": "our DFT code", "energy_above_hull_meV_per_atom": 89, "magnetic_order": "ferromagnetic"}, "notes_on_the_results": {"notes": ["The gradient at Pd1 and Pd2 is what is left of large parts that cancel. In our repeats of gradients over 0.3 × 10²¹ V/m² that passed our other checks, our DFT code's and VASP's sizes differed by over a quarter at 3 of 36 sites of Pd and 12 of 55 of Pt.", "At Ti1, Ti2, Pd1 and Pd2, a coarser mesh of k-points may change the gradient by up to a quarter, or by 0.04 × 10²¹ V/m² where it is small.", "At Zn the asymmetry comes out as 0.00, with Vzz along c (along its bonds to Pd and Ti), and 67Zn's coupling and highest NQR line as 0.02 and 0.006 MHz. Only Vzz is given as a value, and it shows only that the gradient is near zero, since in a metal so small a one may be mostly the k-mesh's noise."]}, "run_times": {"this_property": ["Our DFT code, r²SCAN single point with electric field gradients, 2 runs (9 atoms, spin-polarised): 50 s (1,536 k-points) and 2.0 min (3,564 k-points) on 16 vCPUs (Intel Xeon)."]}}